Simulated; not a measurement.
{"formula": "Pr2Pd2O7", "space_group": "Fd-3m", "property": "relaxed structure and formation energy", "method": {"name": "r²SCAN", "program": "our DFT code", "known_error": "On compounds of trivalent lanthanides with 4f in the core in our tests, it missed measured volumes by 1.5% and five formation enthalpies by 0.1 eV per atom on average. Its competing phases and elements may have used any of our builds. Put on one zero, their energies agreed within 0.13 meV per atom in nine of ten, but about one magnetic run in fifty ended in another state."}, "notes": ["A learned potential took the relaxation's first steps, and DFT finished it. No distortion of lower symmetry was looked for, except any that an order of spins or orbitals brings, so the crystal may be unstable against one.", "The hull is built from a list of measured and predicted phases of these elements, in the same method. Most of those were relaxed by a learned potential and then loosely by DFT, which in a few left the potential's cell as it was.", "A label such as O1 counts that element's sites, in the structure's order.", "The formation energy is relative to double hcp Pr, fcc Pd (ferromagnetic in r²SCAN, unlike the real metal; the moments lower that metal by about 10 meV per Pd atom) and O₂ molecules.", "Our list of phases has no other structure of this formula, so none was compared.", "Pr is calculated as trivalent, with its 4f electrons held in the core, so their moment and levels are left out. Its PAW file is pslibrary's, regenerated with an added f projector that was set by agreement with VASP.", "Holding 4f in the core leaves false steps in formation energy from one lanthanide to the next. In our tests against measurement, and relative to La₂O₃, the sesquioxides in plain r²SCAN are bound too weakly by 0.4 eV for each Pr, 0.25 for Nd and 0.1 for Sm, and too strongly by up to 0.1 for Tb to Er and 0.2 for Tm. Gd's and Lu's, with 4f in the valence, are 0.15 and 0.2 too weak on that scale. The steps are smaller in alloys. The energy above the hull mostly cancels these steps. A frozen 4f shell overstates the lanthanides' contraction. In our r²SCAN tests against measured cells, insulators' volumes were typically 2% too large with Pr or Nd and 1 to 2% too small with Dy to Tm, against 0.5% too large with Y, La or Lu. Pr's filled 4f level can really lie above the anions' bands, and narrow the gap greatly. Pr₂O₃'s measured optical gap is 3.9 eV (quoted by Boust et al., arXiv:2110.00400), while in our test HSE06 gave 5.3 with Pr's 4f shell frozen."], "caution": "Some of these results are doubtful; see the notes after them.", "structure": {"origin_choice": 2, "cell": {"a": 10.453}, "sites": [["Pr", "16c", 0, 0, 0], ["Pd", "16d", 0.5, 0.5, 0.5], ["O", "8a", 0.125, 0.125, 0.125], ["O", "48f", 0.4187, 0.125, 0.125]], "relaxed_in": "r²SCAN", "before_relaxation": {"source": "a calculated one from the Alexandria database", "space_group": "Fd-3m", "origin_choice": 2, "cell": {"a": 10.549}, "sites": [["Pr", "16c", 0, 0, 0], ["Pd", "16d", 0.5, 0.5, 0.5], ["O", "8a", 0.125, 0.125, 0.125], ["O", "48f", 0.4163, 0.125, 0.125]]}}, "values": {"formation_energy_eV_per_atom": -1.974, "energy_above_hull_meV_per_atom": 0, "band_gap_eV": 0.86, "gap_is_direct": false, "least_direct_gap_eV": 1.3, "density_g_per_cm3": 7.06, "volume_Å3_per_atom": 12.98, "magnetic_order_without_4f_moments": "none", "dimensions_of_bonding": 3, "is_polar": false, "nearest_neighbours_Å": {"Pd–O": 2.03, "Pr–O": 2.26}, "neighbours": {"Pr": "8 O (2 at 2.26 and 6 at 2.55 Å, the nearest two 180° apart)", "Pd": "6 O at 2.03 Å [PdO₆ octahedron, angles 83 to 97°]", "O1": "4 Pr at 2.26 Å", "O2": "2 Pd at 2.03 Å (131° apart) and 2 Pr at 2.55 Å"}, "shortest_distances_of_other_pairs_Å": {"Pr–Pr": 3.7, "Pr–Pd": 3.7, "Pd–Pd": 3.7}, "lowest_mixture_of_other_formulas": [{"formula": "Pr4Pd6O19", "space_group": "I23", "share_of_atoms": 0.527, "formation_energy_eV_per_atom": -1.598, "structure_is_from": "Alexandria"}, {"formula": "Pr5Pd2O12", "space_group": "C2/m", "share_of_atoms": 0.345, "formation_energy_eV_per_atom": -2.558, "structure_is_from": "Alexandria"}, {"formula": "PrPd2O4", "space_group": "I4_1/a", "share_of_atoms": 0.127, "formation_energy_eV_per_atom": -1.725, "structure_is_from": "the Materials Project"}], "energy_above_that_mixture_meV_per_atom": -28}, "notes_on_the_results": {"notes": ["Through its 8 O, Pr shares edges with 6 Pr and 6 Pd. Through its 6 O, Pd shares edges with 6 Pr, and corners with 6 Pd (Pd–O–Pd 131°).", "The relaxed crystal is itself among the listed phases, one from Alexandria.", "No moments survive from a start with parallel spins.", "The band gap is indirect, from X to Γ. The least direct gap lies at a point near k = (0.44, 0, 0). Here k is in the reciprocal axes of the conventional cell.", "In our tests on compounds of Rh, Ir, Pd, Pt or Au with oxygen or a halogen, so narrow a gap in r²SCAN was typically 45 to 65% narrower than HSE06's, which may itself be too wide."]}, "run_times": {"relaxation_and_ground_state": ["The learned potential PET-OMat, first guess at the structure, which DFT may not use (22 atoms): 8 s on 4 vCPUs (Intel Xeon).", "Our DFT code, r²SCAN single point, 3 runs (22 atoms): from 15 s (5×5×5 k-mesh) to 22 s (128 k-points) on 4 vCPUs (Intel Xeon), summing to 55 s.", "Our DFT code, r²SCAN relaxation (22 atoms, 4×4×4 k-mesh, 6 steps): 24 s on 4 vCPUs (Intel Xeon).", "Our DFT code, r²SCAN single point with band energies (22 atoms, 5×5×5 k-mesh, bands at 33 k-points): 4 s on 16 vCPUs (AMD EPYC).", "Our DFT code, r²SCAN single point with band energies (22 atoms, 5×5×5 k-mesh, bands at 13 k-points): 21 s on 4 vCPUs (Intel Xeon).", "Together these used 8.3 vCPU-minutes."]}}